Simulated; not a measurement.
{"formula": "Bi4MgO8", "space_group": "P-1", "property": "Seebeck coefficient against doping and temperature", "of": {"carriers": "holes"}, "method": {"name": "Boltzmann equation at a constant relaxation time, on r²SCAN's bands with spin–orbit coupling", "program": "The DFT code and BoltzTraP2 26.3.1", "known_error": "In our only tests with gaps over 1 eV in r²SCAN, on three oxides and TiCoSb, whose gaps reach 2.2 eV, it fell short of all 14 measured coefficients, typically by a third."}, "notes": ["BoltzTraP2 interpolated the bands from 557 k-points that symmetry leaves distinct, and misses further points near the edges by about 1 meV.", "Each mass is that of one parabolic band with as many holes and the same conductivity or Seebeck coefficient. Those are of the holes alone, and count the undoped crystal's own among them.", "The values without an axis are for grains of all orientations side by side. In so low a symmetry the axes are the conductivity's principal ones, which are found anew at each doping and temperature.", "While one sign of carrier conducts, the coefficient depends on how the relaxation time changes with energy, and not on its length. The second set of values has scattering in proportion to the density of states, which in doped crystals missed measurements by more, nearly always falling short, and sometimes had the wrong sign.", "Doping only moves the Fermi level in the static crystal's bands, which is crude at 10²¹ per cm³. Phonon drag and polarons are left out, and whether the crystal can be so doped or so heated isn't calculated."], "caution": "Some of these results are doubtful; see the notes after them.", "structure": {"cell": {"a": 6.262, "b": 6.27, "c": 6.454, "alpha": 110.5, "beta": 111.82, "gamma": 104.56}, "sites": [["Bi", "1a", 0, 0, 0], ["Bi", "1f", 0.5, 0, 0.5], ["Bi", "2i", 0.2978, 0.4944, 0.7212], ["Mg", "1c", 0, 0.5, 0], ["O", "2i", 0.0048, 0.6644, 0.7684], ["O", "2i", 0.0466, 0.8475, 0.2528], ["O", "2i", 0.3984, 0.6381, 0.1327], ["O", "2i", 0.4153, 0.1889, 0.2351]], "relaxed_in": "r²SCAN", "starting_structure": "a calculated one from the Materials Project"}, "values": {"net_doping_per_cm3": [1e+18, 1e+19, 1e+20, 1e+21], "seebeck_coefficient_microvolt_per_K": {"300 K": [639, 442, 254, 102], "600 K": [737, 539, 342, 155], "900 K": [275, 572, 384, 190]}, "seebeck_coefficient_with_scattering_by_density_of_states_microvolt_per_K": {"300 K": [547, 351, 167, 58], "600 K": [666, 470, 276, 113], "900 K": [-176, 500, 335, 154]}, "seebeck_coefficient_by_axis_microvolt_per_K": {"best conducting": {"300 K": [649, 451, 263, 102], "600 K": [738, 540, 343, 152], "900 K": [133, 577, 381, 188]}, "second": {"300 K": [616, 418, 231, 117], "600 K": [754, 556, 360, 175], "900 K": [497, 588, 401, 203]}, "third": {"300 K": [652, 455, 266, 81], "600 K": [713, 515, 318, 132], "900 K": [206, 533, 363, 172]}}, "conductivity_over_relaxation_time_1e18_per_ohm_m_s": {"300 K": [0.015, 0.15, 1.5, 12], "600 K": [0.012, 0.12, 1.2, 10], "900 K": [0.017, 0.098, 0.96, 8.8]}, "conductivity_over_relaxation_time_by_axis_1e18_per_ohm_m_s": {"best conducting": {"300 K": [0.021, 0.21, 2.0, 18], "600 K": [0.017, 0.17, 1.7, 15], "900 K": [0.019, 0.14, 1.4, 12]}, "second": {"300 K": [0.014, 0.14, 1.3, 10], "600 K": [0.01, 0.1, 1.0, 9.7], "900 K": [0.017, 0.094, 0.93, 8.8]}, "third": {"300 K": [0.011, 0.11, 1.1, 8.1], "600 K": [0.0083, 0.083, 0.8, 6.4], "900 K": [0.015, 0.062, 0.6, 5.1]}}, "undoped_seebeck_coefficient_microvolt_per_K": {"600 K": -439, "900 K": -311}, "undoped_seebeck_coefficient_with_scattering_by_density_of_states_microvolt_per_K": {"600 K": -780, "900 K": -542}, "undoped_seebeck_coefficient_by_axis_microvolt_per_K": {"best conducting": {"600 K": -764, "900 K": -554}, "second": {"600 K": -434, "900 K": -300}, "third": {"600 K": 592, "900 K": 441}}, "undoped_conductivity_over_relaxation_time_1e18_per_ohm_m_s": {"600 K": 0.00031, "900 K": 0.018}, "undoped_conductivity_over_relaxation_time_by_axis_1e18_per_ohm_m_s": {"best conducting": {"600 K": 0.0005, "900 K": 0.028}, "second": {"600 K": 0.00029, "900 K": 0.016}, "third": {"600 K": 0.00016, "900 K": 0.0088}}, "undoped_carriers_of_each_sign_per_cm3": {"600 K": 7400000000000000.0, "900 K": 4.9e+17}, "fermi_level_below_the_valence_band_top_eV": {"300 K": [-0.12, -0.06, 0.0, 0.09], "600 K": [-0.32, -0.2, -0.08, 0.07], "900 K": [-0.52, -0.35, -0.17, 0.03]}, "conductivity_mass_in_electron_masses": {"300 K": [1.8, 1.8, 1.9, 2.3], "600 K": [2.4, 2.4, 2.4, 2.7], "900 K": [2.9, 2.9, 2.9, 3.2]}, "seebeck_mass_in_electron_masses": {"300 K": [3.1, 3.1, 3.3, 3.7], "600 K": [3.3, 3.3, 3.3, 3.2], "900 K": [3.1, 3.1, 3.1, 2.9]}, "highest_power_factor_over_relaxation_time_1e10_W_per_m_K2_s": {"300 K": 14, "600 K": 25, "900 K": 32}, "doping_at_that_power_factor_per_cm3": {"300 K": 5e+20, "600 K": 8e+20, "900 K": 1e+21}, "seebeck_coefficient_at_that_power_factor_microvolt_per_K": {"300 K": 138, "600 K": 173, "900 K": 190}, "gap_of_these_bands_eV": 1.08}, "ground_state": {"method": "r²SCAN", "program": "dft", "energy_above_hull_meV_per_atom": 89, "magnetic_order": "none"}, "notes_on_the_results": {"notes": ["The undoped crystal's own electrons and holes change the coefficient by 10 μV/K or more up to 10¹⁹ per cm³ at 900 K, and the second set's often at heavier doping and lower temperature too. Those values hang on the gap, and on giving electrons and holes the same relaxation time. r²SCAN usually makes a gap too narrow. HSE06 gives these bands a gap of 1.68 eV.", "The bands have a gap of 1.08 eV, against a gap of 1.09 eV without spin–orbit coupling.", "Within 0.3 eV of their top, the valence bands have maxima at a point near k = (0.19, −0.62, 0.17) (2 valleys). Here k is in the reciprocal axes of the conventional cell. Valleys with a barrier of under 15 meV between them count as one.", "The undoped values hang on the gap, and the coefficient above all on the assumption that electrons and holes have the same relaxation time. At 600 K they hold only for a perfect crystal, since a real one's defects can outnumber so few carriers. At 600 K the coefficient can be tens of μV/K off, since the sums count no state over 18 kT from the Fermi level. At 300 K the gap is too wide for the sums to give them.", "The highest power factor is sought among the dopings of 10¹⁷ to 10²¹ per cm³ that give the coefficient the carriers' own sign, and leave the Fermi level within 0.5 eV of the gap. At 900 K it is still rising at one of those limits.", "The remaining notes are on the crystal's structure and ground state.", "Learned potentials relaxed some other structures of this formula and put them higher, and DFT didn't calculate them, so one may still be lower.", "At its size, the gap in r²SCAN is typically 20 to 40% too narrow, by our tests, and can be under half the real one."]}, "run_times": {"this_property": ["r²SCAN+SOC single point with band energies, 3 runs (13 atoms, 4×4×4 k-mesh): from 29 s (bands at 176 k-points) to 67 s (bands at 309 k-points) on 16 vCPUs, summing to 2.3 min.", "BoltzTraP2, band interpolation and Boltzmann transport (13 atoms, 5 bands, 557 irreducible k-points): 9 s on 4 vCPUs (AMD EPYC).", "BoltzTraP2, band interpolation and search for valleys (13 atoms, 5 bands, 557 irreducible k-points): 7 s on 4 vCPUs (AMD EPYC).", "Together these used 38 vCPU-minutes."]}}